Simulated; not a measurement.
{"property": "migration barrier of a dopant or an impurity", "host": "La2O3", "host_structure": "hexagonal", "guest": "Li", "defect": "interstitial Li", "charge": 1, "unpaired_electrons": 0, "choice_of_charge": "Only this charge was tried. It needn't be the stable one at a given Fermi level.", "definition": "The highest point of the lowest path that was found on which the guest can travel without end in at least one direction, counted from the defect's lowest form (a form is a relaxed local minimum), at a fixed charge and spin. As for diffusion in equilibrium, the path needn't pass through that form, though a guest that starts there has to get out of it first. The guest may take a host atom's site while that atom stays beside it (within 3.3 Å for the lowest form, unless the path has a lower one, and about 4.7 Å on the way, or 0.3 Å more in the larger cell). It leaves out the energy to form the defect, and any trapping at others.", "method": "Plane-wave PAW DFT in our DFT code, on the host's r²SCAN lattice, with the supercell fixed and all atoms free. Forms were relaxed from many starts and joined by climbing-image elastic bands, in r²SCAN at 420 eV, in 90 sites with one mean-value k-point. The search then went on from its low forms and hops in 240 sites with the Γ point. In all it took 109 relaxations and 64 bands in r²SCAN. r²SCAN's barrier is from single points on the deciding structures, at 520 eV with one mean-value k-point. HSE06's adds to each of those the change from r²SCAN to HSE06 in the 90-site cell, where both relaxed the forms and the bands. HSE06 had no search of its own. The barrier has no spin polarisation. Single points at 420 eV, with the searches' k-points, then tested the lowest form and the highest saddle against r²SCAN's triplet and, if that lay under 2.5 eV above, against a start with opposite spins. Warnings about magnetism can come from those. A charged cell has a uniform background, and no correction, which would nearly cancel in a barrier. There is no zero-point, thermal, spin–orbit or added dispersion term.", "known_errors": "Against measured barriers of interstitials, r²SCAN missed 13 in covalent semiconductors, mostly silicon, by 0.11 eV on average (at worst 0.75 too low); 5 of H, Li and He in TiO₂, SnO₂ and In₂O₃ by 0.42 eV on average (at worst 1.15 too low); and 10 loosely measured ones, most in nitrides, by 0.43 eV on average (at worst 1.15 too low). HSE06 did about as well. None was of a halogen or in HfO₂, ZrO₂ or Al₂O₃, and a measured barrier can include trapping or be along a harder direction. The search can miss a lower form or path. A second one, with other random starts and twice the effort, moved 3 of 97 barriers by over 0.1 eV. VASP, on the same structures, came within 0.02 eV of 18 r²SCAN barriers of closed-shell defects in hosts with a gap, on average, and 0.11 at worst.", "doubts": ["Some of these results are doubtful; see the notes after them."], "migration_barrier_eV": {"r2SCAN": 0.35, "HSE06": 0.18}, "r2SCAN_barrier_is_for_travel": "within the (0 0 1) plane", "directions": {"about": "These are r²SCAN's as relaxed, and those by extent count from form A. Directions and planes are in the conventional cell, and stand for their equivalents, which together may span more dimensions than one path does. All but the lowest had a lighter search, and so are upper bounds.", "r2SCAN_barriers_by_extent_of_travel_eV": {"within the (0 0 1) plane": 0.35, "in all three dimensions": 1.33}}, "path": {"about": "Structures and energies here are r²SCAN's as relaxed, before the final single points, and energies count from form A. A letter stands for all of a form's copies by symmetry, and a hop may be taken either way. Up to five of the lowest forms are listed, with those on the path. Other atoms than those named may lie well off their sites.", "forms": {"A": {"r2SCAN_energy_eV": 0.0, "is": "Li between the sites. Nearest to the guest are 6 O at 2.29 to 2.37 Å and 3 La at 2.85 to 2.86 Å."}, "B": {"r2SCAN_energy_eV": 0.12, "is": "Li between the sites. Nearest to the guest are 4 O at 1.93 to 2.07 Å."}, "C": {"r2SCAN_energy_eV": 0.31, "is": "Li 0.8 Å from a site of O, with a displaced O atom 1.8 Å from it. Nearest to the guest are 1 O at 1.75 Å and 3 O at 2.04 Å."}, "D": {"r2SCAN_energy_eV": 0.67, "is": "Li between the sites. Nearest to the guest are 1 O at 1.77 Å and 3 O at 2.00 Å."}}, "hops": [{"hop": 1, "between": ["A", "C"], "largest_moves": "Li by 2.3 Å", "r2SCAN_energies_along_it_eV": [0.0, 0.03, 0.11, 0.18, 0.29, 0.35, 0.31], "is_the_highest": true}], "a_sequence_of_hops_that_repeats": [1, 1], "at_the_highest_saddle": "Nearest to the guest are 3 O at 1.75 to 1.90 Å."}, "r2SCAN_as_relaxed_by_sites_in_the_supercell_eV": {"90": 0.32, "240": 0.35, "90, for the larger cell's form and saddle": 0.32}, "structures": {"about": "The cells are the host's r²SCAN ones. The atoms are those within 4.5 Å of the guest, in Å from it, as r²SCAN relaxed them. The saddle needn't lie beside the lowest form.", "space_group": "P-3m1 (164)", "conventional_cell_ang": [[3.936, 0.0, 0.0], [-1.968, 3.408, 0.0], [0.0, 0.0, 6.124]], "supercell_ang": [[15.743, 0.0, 0.0], [-7.872, 13.634, 0.0], [0.0, 0.0, 18.372]], "lowest_form": ["Li 0.00 0.00 0.00", "O 1.83 -1.06 0.89", "O 1.83 1.09 -0.89", "O -0.03 -2.14 -0.89", "O -0.03 2.17 0.89", "O -1.90 -1.07 0.89", "O -1.90 1.09 -0.89", "La 2.01 -1.17 -1.65", "La 2.01 1.19 1.64", "La -0.03 -2.34 1.64", "La -0.03 2.36 -1.64", "La -2.07 -1.16 -1.64", "La -2.07 1.19 1.63", "O -0.03 0.01 3.15", "O -0.03 0.01 -3.15"], "highest_saddle": ["Li 0.00 0.00 0.00", "O 0.00 -0.37 -1.71", "O -1.63 0.53 0.83", "O 1.63 0.53 0.83", "La 0.00 -0.51 2.39", "O 0.00 -2.40 0.91", "La -2.11 0.75 -1.67", "La 2.11 0.75 -1.67", "La 0.00 -2.74 -1.54", "O -1.99 2.94 -0.83", "O 1.99 2.94 -0.83", "O 0.00 1.88 3.18", "O 0.00 2.16 -3.12", "La 1.92 2.88 1.59", "La -1.92 2.88 1.59", "O -3.93 -0.40 -0.81", "O 3.93 -0.40 -0.81", "O -2.04 -1.61 3.17", "O 2.04 -1.61 3.17", "O 2.22 -1.69 -3.06", "O -2.22 -1.69 -3.06", "La -3.85 -0.43 1.59", "La 3.85 -0.43 1.59", "O 0.00 4.08 0.96", "O -1.94 -3.83 -0.80", "O 1.94 -3.83 -0.80", "La 0.00 4.11 -1.50", "La 0.00 -0.42 -4.41"]}, "notes_on_the_results": {"doubts": ["The lowest form's or the saddle's largest moves, in the smaller cell and then in HSE06, add up to over 0.8 Å, so HSE06's value is less sure."]}, "warnings_in_any_run_including_those_set_aside": {"cutoff_below_recommended": "The cutoff of 420 eV is below the recommended 500 eV.", "neb_end_point": "The last end point is at least 0.116 eV higher than another geometry on the same side of the energy maximum, so the barrier from this end point is underestimated.", "lost_moment": "An atom or the cell lost its initial magnetic moment."}, "run_times": ["a first look at one charge, with several r²SCAN relaxations side by side, in our DFT code (91 atoms): 314 s on 16 vCPUs (AMD EPYC).", "a stretch of the search, which is many r²SCAN relaxations and elastic bands, in our DFT code, 4 runs (91 to 241 atoms): 2,922 to 6,448 s each on 16 vCPUs (AMD EPYC).", "r²SCAN single point, in our DFT code, 2 runs (91 atoms): 35 to 60 s each on 16 vCPUs (AMD EPYC).", "r²SCAN single point, at the higher cutoff and on the finer mesh, in our DFT code, 3 runs (241 atoms): 142 to 167 s each on 16 vCPUs (AMD EPYC).", "relaxations in r²SCAN and then in HSE06, in our DFT code, 2 runs (91 atoms): 134 to 215 s each on 16 vCPUs (AMD EPYC).", "elastic bands in r²SCAN and then in HSE06, with their ends' relaxations, in our DFT code (91 atoms): 727 s on 16 vCPUs (AMD EPYC).", "HSE06 single point, in our DFT code (91 atoms): 82 s on 16 vCPUs (AMD EPYC).", "r²SCAN single points that test a closed shell against spin-polarised states, in our DFT code, 3 runs (91 to 241 atoms): 71 to 360 s each on 16 vCPUs (AMD EPYC)."]}